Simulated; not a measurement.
{"formula": "Mn3B4", "space_group": "Immm", "property": "relaxed structure and ground state", "method": {"name": "MS2", "program": "VASP 6.6.1", "in_general": "The crystal is relaxed with density functional theory in VASP, a plane-wave PAW code, using MS2, a meta-GGA functional, with spin. DFT starts from a learned potential's guess (PET-MAD or PET-OMat) where that lies near the starting structure, and from the starting structure too where the guess goes far. A few collinear magnetic orders are tried wherever a moment survives, and the relaxation keeps the starting symmetry unless such an order lowers it. All this is at 0 K, for perfectly ordered crystals, without zero-point energy, spin–orbit coupling, a Hubbard U or long-range dispersion forces. VASP gives the energies, forces and stresses, and our own optimiser moves the atoms and the cell, with the stress corrected for the finite cutoff. In our tests, runs on one structure settled in states up to 0.17 eV per atom apart, and volumes were up to 8% too small.", "caveats": ["In our tests on magnetic metals, MS2's runs in VASP on one structure settled in states up to 0.17 eV per atom apart."]}, "structure": {"cell": {"a": 2.929, "b": 2.988, "c": 12.785}, "sites": [["Mn", "2a", 0, 0, 0], ["Mn", "4j", 0.5, 0, 0.1883], ["B", "4i", 0, 0, 0.4335], ["B", "4j", 0.5, 0, 0.3597]], "relaxed_in": "MS2", "starting_structure": "a measured one from the Crystallography Open Database", "before_relaxation": {"space_group": "Immm", "cell": {"a": 2.96, "b": 3.032, "c": 12.86}, "sites": [["Mn", "2a", 0, 0, 0], ["Mn", "4j", 0.5, 0, 0.186], ["B", "4i", 0, 0, 0.443], ["B", "4j", 0.5, 0, 0.371]]}}, "values": {"volume_Å3_per_atom": 7.99, "density_g_per_cm3": 6.18, "formation_energy_eV_per_atom": -0.378, "band_gap_eV": 0.0, "magnetic_order": "ferromagnetic", "net_spin_moment_μB_per_formula_unit": 6.24, "largest_atomic_spin_moment_μB": 2.07}, "measured": ["Measured at an unlisted temperature: a = 2.960 Å, b = 3.032 Å and c = 12.860 Å (Acta Chemica Scandinavica, 1950; COD 1511484). The relaxed volume is 3.0% smaller. Only the cell is compared, since that entry's coordinates are uncertain."], "notes_on_the_results": {"notes": ["Relaxed Mn₃B₄: space group Immm, 7 atoms in the primitive cell, 7.99 Å³ per atom, 6.18 g/cm³", "Neighbours: Mn1 has 12 B (8 at 2.26 and 4 at 2.33 Å) and 8 Mn (4 at 2.82, 2 at 2.93 and 2 at 2.99 Å). Mn2 has 7 B (2 at 2.16, 4 at 2.18 and 1 at 2.19 Å) and 10 Mn at 2.62 to 2.99 Å. B1 has 3 B (1 at 1.70 and 2 at 1.74 Å) and 6 Mn (2 at 2.16 and 4 at 2.26 Å). B2 has 2 B at 1.74 Å (114° apart) and 7 Mn (4 at 2.18, 1 at 2.19 and 2 at 2.33 Å).", "DFT ends in this structure both from the starting structure and from a learned potential's guess.", "Formation energy: −0.378 eV per atom, from antiferromagnetic distorted δ-Mn (space group I4/mmm, not its usual form) and α-rhombohedral B (space group R-3m).", "Magnetism: ferromagnetic, with a net moment of 6.24 μB per formula unit (μ₀M = 1.300 T). The moments within atomic spheres, whose radii are about 0.4 of each atom's shortest bond and so grow with it, are Mn1 1.93, Mn2 2.07, B2 −0.06 μB.", "This is the lowest state found from 19 collinear starts. On the structure relaxed from parallel spins, rougher runs with fewer k-points give the states these energies in meV per Mn, by the share of pairs that are opposed: parallel, 0; none of Mn2–Mn2 at 2.62 Å and all of Mn1–Mn2 at 2.82 Å, +18.9; none of Mn2–Mn2 at 2.62 Å and half of Mn1–Mn2 at 2.82 Å, +22; all of Mn2–Mn2 at 2.62 Å and half of Mn1–Mn2 at 2.82 Å, +104. With each relaxed and with the full k-points, the best other state lies 7.5 meV per Mn higher. The list leaves out further states, from +70 up.", "Band gap (MS2): none, so it is a metal. The density of states at the Fermi level, averaged over about 0.1 eV, is 0.34 per eV per atom. Its spin polarisation is 0%."]}, "run_times": {"this_calculation": ["VASP, MS2 single point, 17 runs (light settings): from 2.1 min (7 atoms, 72 k-points, spin-polarised) to 23 min (14 atoms, 216 k-points, spin-polarised) on 4 vCPUs (AMD EPYC), summing to 2.4 h.", "VASP, MS2 single point, 11 runs (spin-polarised): from 4.0 min (7 atoms, 800 k-points) to 26 min (28 atoms, 144 k-points, light settings) on 16 vCPUs, summing to 1.7 h.", "The learned potential PET-OMat, finite-difference Hessian to precondition DFT's relaxation, 7 runs: from 8 s to 16 s (both of those: 7 atoms) on 4 vCPUs (AMD EPYC), summing to 90 s.", "VASP, MS2 relaxation, 7 runs (spin-polarised): from 7.8 min (7 atoms, 800 k-points, 3 steps) to 30 min (14 atoms, 180 k-points, 5 steps) on 16 vCPUs (AMD EPYC), summing to 1.9 h.", "VASP, MS2 single point with band energies (7 atoms, 800 k-points, bands at 327 k-points, spin-polarised): 14 min on 16 vCPUs (AMD EPYC).", "Together these used 71 vCPU-hours."]}}